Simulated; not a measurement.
{"formula": "Sc2Pt2Ga3Ge", "space_group": "Cm", "property": "electric field gradients and quadrupole couplings", "method": {"name": "r²SCAN", "program": "dft", "known_error": "These runs use's own PAW data, which differ from the ground state's."}, "notes": ["The gradients are for atoms at rest. Vzz is the tensor's principal value of largest size. A coupling is the size of eQVzz/h, for the isotope's tabulated quadrupole moment Q (Stone, IAEA, INDC(NDS)-0833, 2021). A site's number counts its element's sites in the structure's order.", "Spin–orbit coupling is left out, which can move the gradients at and beside Pt. In our tests it moved some heavy elements' by next to nothing, and Bi's in Bi₂Se₃ by over half."], "caution": "Some of these results are doubtful; see the notes after them.", "structure": {"cell": {"a": 9.777, "b": 4.231, "c": 6.509, "beta": 90.41}, "sites": [["Sc", "2a", 0, 0, 0], ["Sc", "2a", 0.1676, 0, 0.4987], ["Pt", "2a", 0.2858, 0, 0.9958], ["Pt", "2a", 0.8803, 0, 0.5043], ["Ga", "2a", 0.456, 0, 0.2956], ["Ga", "2a", 0.7095, 0, 0.799], ["Ga", "2a", 0.7127, 0, 0.202], ["Ge", "2a", 0.457, 0, 0.7036]], "relaxed_in": "r²SCAN", "starting_structure": "a calculated one from the Open Quantum Materials Database"}, "values": {"sites": {"Sc1": {"Vzz_1e21_V_per_m2": -2.74, "asymmetry": 0.81, "isotope": "45Sc", "quadrupole_coupling_size_MHz": 14.6, "highest_NQR_line_MHz": 2.9}, "Sc2": {"Vzz_1e21_V_per_m2": 2.31, "asymmetry": 0.86, "isotope": "45Sc", "quadrupole_coupling_size_MHz": 12.3, "highest_NQR_line_MHz": 2.43}, "Pt1": {"Vzz_1e21_V_per_m2": 13.2, "asymmetry": 0.42, "Vzz_axis": "at 32° to its shortest bond (to Ge)"}, "Pt2": {"Vzz_1e21_V_per_m2": 11.5, "asymmetry": 0.46, "Vzz_axis": "along c"}, "Ga1": {"Vzz_1e21_V_per_m2": 2.05, "asymmetry": 0.77, "isotope": "69Ga", "quadrupole_coupling_size_MHz": 8.48, "highest_NQR_line_MHz": 4.64}, "Ga2": {"Vzz_1e21_V_per_m2": 4.63, "asymmetry": 0.26, "isotope": "69Ga", "quadrupole_coupling_size_MHz": 19.1, "highest_NQR_line_MHz": 9.67}, "Ga3": {"Vzz_1e21_V_per_m2": 2.95, "asymmetry": 0.06, "isotope": "69Ga", "quadrupole_coupling_size_MHz": 12.2, "highest_NQR_line_MHz": 6.11}, "Ge": {"Vzz_1e21_V_per_m2": 3.13, "asymmetry": 0.96, "isotope": "73Ge", "quadrupole_coupling_size_MHz": 14.8, "highest_NQR_line_MHz": 2.27}}}, "ground_state": {"method": "r²SCAN", "program": "dft", "energy_above_hull_meV_per_atom": 14, "magnetic_order": "none"}, "notes_on_the_results": {"notes": ["By Löwdin's projections in the DFT code, Pt1's d orbitals hold 8.95 electrons, and dxy + dx²−y² − (dxz + dyz)/2 − dz² is +0.04, with z along the axis of Vzz; Pt2's d orbitals hold 8.96 electrons, and dxy + dx²−y² − (dxz + dyz)/2 − dz² is +0.03, with z along the axis of Vzz. These counts move charge from anions to cations, so they compare only between sites with like neighbours, and to about 0.03 electron. A positive imbalance makes Vzz more positive, but uneven p orbitals, which aren't counted, often outweigh it.", "The gradient at Pt1 and Pt2 is what is left of large parts that cancel.", "At Sc1, Sc2, Ga1, Ga2, Ga3 and Ge, a coarser mesh of k-points may change the gradient by up to a quarter, or by 0.04 × 10²¹ V/m² where it is small.", "We haven't compared a gradient at Pt1 and Pt2 with measurement, so the known error doesn't cover it.", "Where the asymmetry is near 1, Vzz's sign and axis say little."]}, "run_times": {"this_property": ["r²SCAN single point with electric field gradients (8 atoms, 3,000 k-points): 95 s on 16 vCPUs (Intel Xeon).", "r²SCAN single point with electric field gradients on a coarser k-mesh as a check (8 atoms, 1,350 k-points): 3.8 min on 4 vCPUs (Intel Xeon).", "r²SCAN single point (8 atoms, 648 k-points): 25 s on 16 vCPUs (AMD EPYC).", "Together these used 47 vCPU-minutes."]}}